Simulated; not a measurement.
{"formula": "Li6Sr3Ta2O11", "space_group": "Pmma", "property": "Bader charges", "method": {"name": "r²SCAN, with Bader's analysis of the density", "program": "our DFT code", "known_error": "In our tests on over 100 crystals, our DFT code's and VASP's mean charges of an element differed by 0.01 e in the median, and by about 0.3 e at most, in perchlorates, where our DFT code's match a calculation with all the electrons."}, "notes": ["Sites are numbered by element in the order of the structure's list, and are given only where an element's atoms differ by 0.05 e or more.", "A Bader charge is not an oxidation state: in a salt it's usually smaller, and in an alloy it also counts how the atoms share the space.", "Our own script averages the atoms' charges, and gives any maximum of the density on a bond between two like atoms of a non-metal or metalloid to those atoms.", "The values leave out spin–orbit coupling.", "The remaining notes are on the crystal's structure and ground state.", "In a wide-gap oxide of Ti, V, Nb, Ta, Mo or W, the gap in r²SCAN is typically 0 to 15% below the measured edge of absorption, by our tests."], "values": {"mean_charges_e": {"Li": 0.89, "Sr": 1.59, "Ta": 2.92, "O": -1.45}, "charges_of_unlike_sites_e": {"Ta1": 2.98, "Ta2": 2.86, "O1": -1.38, "O2": -1.46, "O3": -1.46, "O4": -1.41, "O5": -1.48}, "mean_basin_volumes_Å3": {"Li": 3.0, "Sr": 15.8, "Ta": 9.7, "O": 15.5}}, "structure": {"cell": {"a": 10.566, "b": 8.329, "c": 5.816}, "sites": [["Li", "4g", 0, 0.3561, 0], ["Li", "4k", 0.25, 0.1457, 0.15], ["Li", "4k", 0.25, 0.315, 0.7813], ["Sr", "2e", 0.25, 0, 0.6166], ["Sr", "4h", 0, 0.2633, 0.5], ["Ta", "2a", 0, 0, 0], ["Ta", "2f", 0.25, 0.5, 0.2616], ["O", "2f", 0.25, 0.5, 0.9414], ["O", "4i", 0.1071, 0, 0.2813], ["O", "4j", 0.061, 0.5, 0.2511], ["O", "4k", 0.25, 0.3014, 0.4297], ["O", "8l", 0.1105, 0.1739, 0.8684]], "relaxed_in": "r²SCAN", "starting_structure": "a measured one from the Crystallography Open Database"}, "ground_state": {"method": "r²SCAN", "program": "our DFT code", "energy_above_hull_meV_per_atom": 0, "magnetic_order": "none"}, "run_times": {"this_property": ["Our DFT code, r²SCAN single point with Bader charges (44 atoms, 90 k-points): 20 s on 16 vCPUs (AMD EPYC)."]}}